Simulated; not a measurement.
{"formula": "BaHfGe2O7", "space_group": "C2", "property": "effective masses", "method": {"name": "r²SCAN without spin–orbit coupling or phonons, as the bare bands' conductivity masses, averaged over each edge's carriers at 300 K", "program": "The DFT code and BoltzTraP2 26.3.1", "known_error": "In our tests against HSE06 with spin–orbit coupling, r²SCAN's mean masses were 8% off for the electrons of 12 semiconductors and 13% off for the holes of nine, which were mostly too light."}, "notes": ["A carrier's mass is the harmonic mean over directions.", "The distance to the next band is the least at one k-point, among the states within 0.1 eV of the edge.", "Coordinates of k are in the reciprocal axes of the conventional cell.", "The remaining notes are on the crystal's structure and ground state.", "The gap in r²SCAN is typically 20 to 30% too narrow, by our tests."], "structure": {"cell": {"a": 7.376, "b": 8.92, "c": 4.867, "beta": 99.07}, "sites": [["Ba", "2a", 0, 0, 0], ["Hf", "2a", 0, 0.5867, 0], ["Ge", "4c", 0.2142, 0.2646, 0.4328], ["O", "2b", 0, 0.1857, 0.5], ["O", "4c", 0.1346, 0.7647, 0.2578], ["O", "4c", 0.1658, 0.4292, 0.2378], ["O", "4c", 0.2045, 0.6263, 0.7727]], "relaxed_in": "r²SCAN", "starting_structure": "a calculated one from the Alexandria database"}, "values": {"electron_mass_mₑ": 0.45, "electron_masses_by_direction_mₑ": {"at 22° from the normal to the ab plane": 0.41, "at 8° from [10−1]": 0.47, "along b": 0.49}, "electron_density_of_states_mass_mₑ": 0.44, "effective_density_of_conduction_states_at_300_K_per_cm3": 7.4e+18, "conduction_bottom_at": "Γ", "distance_to_the_next_conduction_band_eV": 1.52, "hole_mass_mₑ": 2.4, "hole_masses_by_direction_mₑ": {"at 12° from [101]": 1.4, "along b": 2.4, "at 12° from [10−1]": 11}, "hole_density_of_states_mass_mₑ": 3.8, "effective_density_of_valence_states_at_300_K_per_cm3": 1.8e+20, "valence_top_at": "zone-boundary point k = (0, 1, 0.5)", "distance_to_the_next_valence_band_eV": 0.08}, "ground_state": {"method": "r²SCAN", "program": "dft", "energy_above_hull_meV_per_atom": 49, "magnetic_order": "none"}, "run_times": {"this_property": ["r²SCAN single point with band energies (11 atoms, 64 k-points, bands at 109 k-points): 40 s on 4 vCPUs (AMD EPYC).", "r²SCAN single point with band energies, 4 runs (11 atoms, 64 k-points): from 14 s to 23 s (both of those: bands at 320 k-points) on 16 vCPUs (AMD EPYC), summing to 79 s.", "BoltzTraP2, band interpolation and Boltzmann transport (11 atoms, 4 bands, 622 irreducible k-points): 8 s on 4 vCPUs (Intel Xeon).", "Together these used 24 vCPU-minutes."]}}